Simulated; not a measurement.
{"formula": "Zn3FeCr8Se16", "space_group": "R3m", "property": "electric field gradients and quadrupole couplings", "method": {"name": "r²SCAN", "program": "dft", "known_error": "In our tests on 74 crystals, none a known magnet or with a U, 83 quadrupole couplings lay typically 10% from the measured ones, but small ones can be far off, and in four salts with nearly degenerate d orbitals Fe's Mössbauer splittings were mostly 1.6 to 3 times too large."}, "notes": ["The gradients are for atoms at rest. Vzz is the tensor's principal value of largest size. A coupling is the size of eQVzz/h, for the isotope's tabulated quadrupole moment Q (Stone, IAEA, INDC(NDS)-0833, 2021). A site's number counts its element's sites in the structure's order.", "The gradients are those of the magnetic state, whose order, uneven filling of the orbitals or slight distortion can give a site a gradient or an asymmetry that the structure's symmetry forbids. Where it makes a site's atoms differ, the largest is given. An NQR line leaves out the hyperfine field of that order, which would split it.", "The remaining notes are on the crystal's structure and ground state.", "r²SCAN's large moments can open a gap in a chalcogenide or pnictide of Fe, Co or Ni that is really a metal, as FeSe is, though a real gap may also be over twice as wide.", "r²SCAN can choose the wrong magnetic order, or give one to a crystal that really has none."], "caution": "Some of these results are doubtful; see the notes after them.", "structure": {"cell": {"a": 7.446, "c": 36.474}, "sites": [["Zn", "3a", 0, 0, 0], ["Zn", "3a", 0, 0, 0.125], ["Zn", "3a", 0, 0, 0.5001], ["Fe", "3a", 0, 0, 0.625], ["Cr", "3a", 0, 0, 0.3122], ["Cr", "3a", 0, 0, 0.8126], ["Cr", "9b", 0.1669, 0.8331, 0.3958], ["Cr", "9b", 0.1671, 0.8329, 0.896], ["Se", "3a", 0, 0, 0.1922], ["Se", "3a", 0, 0, 0.4328], ["Se", "3a", 0, 0, 0.692], ["Se", "3a", 0, 0, 0.9328], ["Se", "9b", 0.1541, 0.8459, 0.7693], ["Se", "9b", 0.155, 0.845, 0.2694], ["Se", "9b", 0.1795, 0.8205, 0.0223], ["Se", "9b", 0.1793, 0.8207, 0.5225]], "relaxed_in": "r²SCAN", "starting_structure": "a calculated one from the Materials Project"}, "values": {"sites": {"Zn1": {"Vzz_1e21_V_per_m2": -0.047, "asymmetry": 0.8, "Vzz_axis": "towards a neighbouring Se", "isotope": "67Zn", "quadrupole_coupling_size_MHz": 0.139, "highest_NQR_line_MHz": 0.038}, "Zn2": {"Vzz_1e21_V_per_m2": -0.056, "asymmetry": 0.94, "Vzz_axis": "at 23° to its shortest bond (to Se)", "isotope": "67Zn", "quadrupole_coupling_size_MHz": 0.165, "highest_NQR_line_MHz": 0.044}, "Zn3": {"Vzz_1e21_V_per_m2": 0.022, "asymmetry": 0.64, "Vzz_axis": "at 25° to its shortest bond (to Se)", "isotope": "67Zn", "quadrupole_coupling_size_MHz": 0.064, "highest_NQR_line_MHz": 0.018}, "Fe": {"Vzz_1e21_V_per_m2": -14.3, "asymmetry": 0.04}, "Cr1": {"Vzz_1e21_V_per_m2": -0.76, "asymmetry": 0.03, "isotope": "53Cr", "quadrupole_coupling_size_MHz": 2.76, "highest_NQR_line_MHz": 1.38}, "Cr2": {"Vzz_1e21_V_per_m2": -0.89, "asymmetry": 0.02, "isotope": "53Cr", "quadrupole_coupling_size_MHz": 3.22, "highest_NQR_line_MHz": 1.61}, "Cr3": {"Vzz_1e21_V_per_m2": -0.86, "asymmetry": 0.15, "isotope": "53Cr", "quadrupole_coupling_size_MHz": 3.13, "highest_NQR_line_MHz": 1.57}, "Cr4": {"Vzz_1e21_V_per_m2": -0.84, "asymmetry": 0.13, "isotope": "53Cr", "quadrupole_coupling_size_MHz": 3.04, "highest_NQR_line_MHz": 1.53}, "Se1": {"Vzz_1e21_V_per_m2": 6.99, "asymmetry": 0.01}, "Se2": {"Vzz_1e21_V_per_m2": 6.97, "asymmetry": 0.1}, "Se3": {"Vzz_1e21_V_per_m2": 2.61, "asymmetry": 0.1}, "Se4": {"Vzz_1e21_V_per_m2": 7.56, "asymmetry": 0.01}, "Se5": {"Vzz_1e21_V_per_m2": 7.07, "asymmetry": 0.01}, "Se6": {"Vzz_1e21_V_per_m2": 2.54, "asymmetry": 0.22}, "Se7": {"Vzz_1e21_V_per_m2": 7.35, "asymmetry": 0.06}, "Se8": {"Vzz_1e21_V_per_m2": 7.24, "asymmetry": 0.09}}}, "ground_state": {"method": "r²SCAN", "program": "dft", "energy_above_hull_meV_per_atom": 0, "magnetic_order": "ferrimagnetic"}, "notes_on_the_results": {"notes": ["Where the asymmetry is near 1, Vzz's sign and axis say little."]}, "run_times": {"this_property": ["r²SCAN single point with electric field gradients (28 atoms, 196 k-points, spin-polarised): 10 min on 16 vCPUs (AMD EPYC)."]}}